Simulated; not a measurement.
{"formula": "RbAgOsBr6", "space_group": "C2", "property": "band gap", "method": {"name": "HSE06, without phonons or spin–orbit coupling", "program": "dft", "known_error": "In our one test on a magnet of a 4d or 5d metal HSE06's gap was about 2 eV wider than the measured one, and in 44 magnetic insulators of 3d metals it missed by 0.7 eV on average."}, "notes": ["Whether the gap is direct is judged in the zone of the magnetic cell, which is twice as large as the crystal's primitive cell and folds its bands.", "Spin–orbit coupling, which is left out, may change this gap.", "The remaining notes are on the crystal's structure and ground state.", "The magnetic orders were compared without spin–orbit coupling, which is strong on Os, and can change which is lowest.", "r²SCAN+rVV10 can choose the wrong magnetic order, or give one to a crystal that really has none."], "caution": "The crystal's structure or ground state is in some doubt; see the notes after the results.", "values": {"band_gap_eV": 1.38, "gap_type": "direct", "least_direct_gap_eV": 1.38, "band_gap_with_spin_orbit_eV": null}, "structure": {"cell": {"a": 7.311, "b": 11.602, "c": 14.241, "beta": 92.24}, "sites": [["Rb", "2a", 0, 0, 0], ["Rb", "2b", 0, 0, 0.5], ["Ag", "4c", 0.0001, 0.6945, 0.2494], ["Os", "4c", 0.0002, 0.3363, 0.7484], ["Br", "4c", 0.144, 0.492, 0.3477], ["Br", "4c", 0.1493, 0.4909, 0.8444], ["Br", "4c", 0.1676, 0.19, 0.846], ["Br", "4c", 0.1711, 0.1916, 0.3488], ["Br", "4c", 0.2432, 0.8254, 0.3627], ["Br", "4c", 0.2433, 0.8288, 0.8597]], "relaxed_in": "r²SCAN+rVV10", "starting_structure": "a calculated one from the Alexandria database"}, "ground_state": {"method": "r²SCAN+rVV10", "program": "dft", "energy_above_hull_meV_per_atom": 84, "band_gap_eV": 0.38, "band_gap_with_spin_orbit_eV": 0.33, "magnetic_order": "antiferromagnetic"}, "notes_on_the_results": {"notes": ["HSE06 with spin–orbit coupling isn't set up here for magnets. The change that the coupling makes in r²SCAN+rVV10 would leave a gap of 1.33 eV, but what it does to this partly filled shell there needn't hold in HSE06.", "The remaining notes are on the crystal's structure and ground state.", "The crystal's relaxation began in space group P312 with 9 atoms in the primitive cell, and didn't keep that symmetry.", "Against the structure on which the magnetic orders were first compared, the lowest one's relaxation strains the crystal by up to 4.8% and shifts atoms by up to 0.27 Å.", "The ground state's band edges weren't searched for again with spin–orbit coupling, so its gap with that may be too wide."]}, "run_times": {"this_property": ["HSE06 single point with band energies (36 atoms, 9 k-points, bands at 7 k-points, spin-polarised): 5.4 min on 32 vCPUs (Intel Xeon)."]}}